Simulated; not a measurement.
{"material": "amorphous Ta₀.₈Nd₀.₂O₂.₃ on 4H-SiC", "family": "amorphous insulators on GaN and silicon carbide", "design": {"channel": "4H-SiC", "host": "Ta", "guest": "Nd", "share": 0.2, "nitrogen": 0}, "what": "one cell of amorphous Ta₀.₈Nd₀.₂O₂.₃", "formula": "Nd6Ta24O69", "method": "Quenched from the melt with the learned potential PET-MAD, which also gave the vibrations, and relaxed with its cell in r²SCAN (our DFT code). The gap with vibrations is from one snapshot, so its difference from the gap at rest is noisy. A gap is at Γ. It passes over one filled level for every 20 anions, and up to as many empty ones that are spread over fewer than ten atoms. The optical permittivity is from r²SCAN in VASP.", "check_against_measurements": {"summary": "Barriers for holes were compared with 18 photoemission values from three groups, mostly of simple oxides on GaN. A change of insulator within one group's values was 0.63 eV off, against 1.03 eV for predicting no change, but among the metal oxides alone it was hardly better than predicting no change. Barriers for electrons failed the same check (1.6 eV off, no better than no change), and oxynitrides, the interface's own dipole and the other properties are unchecked.", "properties": {"barrier for holes": {"bar": "missed, with an error in a change of 0.63 eV, where 0.5 was allowed and predicting no change gives 1.03", "least_change_taken_as_resolved": "0.65 eV"}}, "failed": {"barrier for electrons": "an error in a change of 1.63 eV, against a bar of 0.50 and 1.60 for predicting no change"}}, "known_limit": "Against 12 measured cases on GaN and SiC, ten of this method's conduction edges were within about 0.8 eV, as often high as low. MgO's was about 3 eV too low, and that of an oxide of Al and Ti 1.5 eV too high. So a change in the barrier for electrons between insulators was no better than predicting none. Where our DFT code holds a lanthanide's 4f shell in the core, it uses pslibrary's PAW files with an added f projector. That projector was set by agreement with VASP, so a repeat in VASP isn't wholly independent.", "caveats": ["The learned potential treated Nd as La. DFT has Nd with its 4f shell in the core, so the edges leave out any 4f levels.", "By our own rule, a cell is partly crystallised if its cations' strongest Bragg peak is over half a perfect crystal's. Glassy ones have 0.15 to 0.4 of it, and some lie between.", "The hybrid's gaps of these glasses can miss those of real films by about 2 eV either way. Silica's is 9.9 eV against a measured 8.9 (Afanas'ev and Stesmans, 2000), and MgO's barriers on GaN are 2.3 eV for holes and 0.1 for electrons, against a measured 1.2 and 2.8 (Supardan and colleagues, 2019)."], "quench_ps": 14.1, "partly_crystallised": false, "density_g_cm3": 7.412, "optical_permittivity_zz": 4.19, "gap_ev": {"r2scan": 4.062, "hse06": 5.154, "dielectric_dependent_pbe0": 5.816, "dielectric_dependent_pbe0_with_vibrations": 5.171}, "cations": {"Nd": {"anions_around": 7.667, "median_bond_angstrom": 2.452}, "Ta": {"anions_around": 5.792, "median_bond_angstrom": 1.971}}, "largest_force_left_ev_angstrom": 0.056, "structure_from_learned_potential": {"lattice_angstrom": [[11.448, 0.0, 0.0], [0.0, 11.448, 0.0], [0.0, 0.0, 11.448]], "sites_fractional": [["Nd", 0.8909, 0.5731, 0.8832], ["Ta", 0.7172, 0.795, 0.3923], ["Nd", 0.3521, 0.8963, 0.6979], ["Ta", 0.0617, 0.0655, 0.6584], ["Ta", 0.5053, 0.2908, 0.263], ["O", 0.5625, 0.8393, 0.7537], ["O", 0.3815, 0.2867, 0.1597], ["Ta", 0.7905, 0.3822, 0.1538], ["O", 0.9448, 0.4106, 0.1986], ["O", 0.7726, 0.7266, 0.2428], ["O", 0.529, 0.6132, 0.7895], ["O", 0.978, 0.4541, 0.441], ["O", 0.082, 0.1998, 0.0306], ["Ta", 0.6485, 0.5167, 0.4205], ["O", 0.1625, 0.2739, 0.2677], ["O", 0.328, 0.5628, 0.7138], ["O", 0.6747, 0.9398, 0.3384], ["O", 0.8192, 0.4348, 0.7313], ["O", 0.5846, 0.1436, 0.2557], ["O", 0.72, 0.4058, 0.5253], ["O", 0.1882, 0.4877, 0.5666], ["O", 0.4302, 0.4431, 0.8683], ["Nd", 0.9651, 0.6058, 0.2787], ["O", 0.0451, 0.8336, 0.2553], ["Ta", 0.6354, 0.7061, 0.6867], ["O", 0.6642, 0.977, 0.9241], ["Ta", 0.2117, 0.6447, 0.516], ["Ta", 0.7387, 0.088, 0.2685], ["O", 0.7525, 0.4903, 0.2974], ["O", 0.6386, 0.1876, 0.5808], ["O", 0.1877, 0.5741, 0.2241], ["O", 0.5675, 0.5975, 0.1431], ["O", 0.3381, 0.6, 0.0479], ["O", 0.4491, 0.1741, 0.7463], ["O", 0.8901, 0.2935, 0.5819], ["Ta", 0.1748, 0.545, 0.0672], ["Ta", 0.0021, 0.9382, 0.3784], ["O", 0.4034, 0.7674, 0.8949], ["O", 0.8776, 0.8271, 0.4314], ["O", 0.5847, 0.1825, 0.9653], ["Ta", 0.8834, 0.4786, 0.5705], ["O", 0.7791, 0.5353, 0.0619], ["O", 0.5691, 0.8232, 0.0989], ["O", 0.9311, 0.9734, 0.6736], ["Ta", 0.4746, 0.1866, 0.5663], ["Ta", 0.1233, 0.2747, 0.8879], ["Ta", 0.4885, 0.457, 0.7056], ["O", 0.2878, 0.2109, 0.9379], ["Ta", 0.4381, 0.1498, 0.8999], ["O", 0.1922, 0.9962, 0.7267], ["O", 0.7976, 0.2453, 0.2742], ["Ta", 0.2207, 0.2308, 0.1302], ["O", 0.8081, 0.6094, 0.4955], ["O", 0.7875, 0.6847, 0.73], ["O", 0.0837, 0.9226, 0.515], ["O", 0.6616, 0.7203, 0.9309], ["O", 0.3444, 0.6744, 0.433], ["Ta", 0.7519, 0.1235, 0.9536], ["Ta", 0.173, 0.9339, 0.1761], ["O", 0.421, 0.3483, 0.6034], ["O", 0.5731, 0.5681, 0.5903], ["O", 0.0788, 0.1547, 0.5264], ["O", 0.2221, 0.3436, 0.7588], ["O", 0.1999, 0.5857, 0.8793], ["O", 0.1055, 0.0395, 0.2922], ["Nd", 0.9915, 0.2587, 0.3778], ["O", 0.199, 0.7462, 0.6413], ["Ta", 0.5568, 0.8553, 0.936], ["O", 0.8891, 0.0205, 0.9276], ["O", 0.8521, 0.7806, 0.0373], ["O", 0.7719, 0.0521, 0.1193], ["O", 0.4467, 0.2228, 0.4095], ["O", 0.0448, 0.1779, 0.7856], ["O", 0.0987, 0.8969, 0.0315], ["O", 0.2619, 0.0686, 0.1316], ["O", 0.6135, 0.3635, 0.7422], ["O", 0.4166, 0.0363, 0.5679], ["O", 0.6622, 0.7987, 0.5512], ["Ta", 0.6892, 0.6846, 0.0971], ["Nd", 0.9665, 0.7782, 0.6267], ["Nd", 0.4049, 0.6716, 0.2414], ["O", 0.6205, 0.3539, 0.1664], ["O", 0.004, 0.5565, 0.6765], ["O", 0.5197, 0.4369, 0.3568], ["O", 0.984, 0.7722, 0.8359], ["O", 0.8038, 0.2689, 0.0276], ["O", 0.1925, 0.3852, 0.0395], ["O", 0.5963, 0.6735, 0.3751], ["Ta", 0.3755, 0.6034, 0.882], ["Ta", 0.9523, 0.8725, 0.9572], ["O", 0.7753, 0.1827, 0.7984], ["Ta", 0.7497, 0.2857, 0.6727], ["O", 0.8813, 0.0553, 0.3648], ["Ta", 0.164, 0.4913, 0.7332], ["O", 0.0256, 0.6037, 0.051], ["O", 0.0737, 0.6799, 0.4429], ["O", 0.0433, 0.4184, 0.8588], ["O", 0.2921, 0.8378, 0.2112], ["O", 0.4299, 0.9877, 0.9044]]}, "structure_after_r2scan": {"lattice_angstrom": [[11.758, 0.062, -0.173], [0.062, 11.142, -0.084], [-0.173, -0.084, 10.797]], "sites_fractional": [["Nd", 0.8986, 0.5601, 0.8931], ["Ta", 0.7298, 0.8115, 0.4288], ["Nd", 0.3358, 0.8648, 0.6189], ["Ta", 0.0782, 0.0425, 0.6649], ["Ta", 0.4925, 0.2975, 0.2501], ["O", 0.4994, 0.8298, 0.7483], ["O", 0.3825, 0.2543, 0.1298], ["Ta", 0.7701, 0.3943, 0.138], ["O", 0.9243, 0.4127, 0.1912], ["O", 0.7658, 0.7558, 0.2514], ["O", 0.5457, 0.5859, 0.8422], ["O", 0.9743, 0.4613, 0.4301], ["O", 0.0783, 0.2011, 0.0178], ["Ta", 0.6387, 0.5354, 0.4219], ["O", 0.1553, 0.2318, 0.2702], ["O", 0.3501, 0.5643, 0.7477], ["O", 0.6857, 0.9624, 0.3773], ["O", 0.8417, 0.4084, 0.733], ["O", 0.5827, 0.1597, 0.2702], ["O", 0.7111, 0.4272, 0.5321], ["O", 0.2037, 0.4791, 0.5581], ["O", 0.437, 0.3878, 0.8766], ["Nd", 0.9266, 0.6145, 0.2711], ["O", 0.0156, 0.8517, 0.2394], ["Ta", 0.6346, 0.7039, 0.7298], ["O", 0.6491, 0.9933, 0.8756], ["Ta", 0.2037, 0.6151, 0.4585], ["Ta", 0.736, 0.0968, 0.2726], ["O", 0.7378, 0.5056, 0.2961], ["O", 0.6306, 0.1888, 0.551], ["O", 0.2314, 0.5526, 0.288], ["O", 0.5755, 0.6372, 0.126], ["O", 0.3717, 0.5434, 0.0934], ["O", 0.447, 0.172, 0.7332], ["O", 0.8728, 0.2915, 0.5415], ["Ta", 0.1949, 0.5489, 0.1034], ["Ta", 0.0178, 0.9528, 0.392], ["O", 0.4145, 0.7567, 0.9576], ["O", 0.8868, 0.8576, 0.4565], ["O", 0.5865, 0.1991, 0.9587], ["Ta", 0.8808, 0.4775, 0.5657], ["O", 0.7751, 0.5542, 0.0606], ["O", 0.5895, 0.8693, 0.0892], ["O", 0.9786, 0.94, 0.7489], ["Ta", 0.4712, 0.1806, 0.5509], ["Ta", 0.1263, 0.2887, 0.8743], ["Ta", 0.492, 0.4514, 0.7153], ["O", 0.2715, 0.2123, 0.929], ["Ta", 0.437, 0.2086, 0.8977], ["O", 0.2251, 0.012, 0.7099], ["O", 0.7856, 0.258, 0.2718], ["Ta", 0.2154, 0.2019, 0.1212], ["O", 0.8169, 0.6293, 0.4884], ["O", 0.7814, 0.6422, 0.7343], ["O", 0.094, 0.8971, 0.5457], ["O", 0.6602, 0.7597, 0.9014], ["O", 0.3308, 0.7193, 0.4519], ["Ta", 0.7411, 0.1234, 0.9377], ["Ta", 0.164, 0.8924, 0.1722], ["O", 0.4273, 0.3543, 0.596], ["O", 0.5632, 0.5826, 0.6114], ["O", 0.0395, 0.1054, 0.5023], ["O", 0.2273, 0.3652, 0.7567], ["O", 0.2278, 0.5918, 0.9228], ["O", 0.1699, 0.9699, 0.3341], ["Nd", 0.9775, 0.2682, 0.352], ["O", 0.1836, 0.6882, 0.6431], ["Ta", 0.5256, 0.8971, 0.9222], ["O", 0.8759, 0.023, 0.9441], ["O", 0.8552, 0.7778, 0.0199], ["O", 0.7367, 0.0573, 0.1119], ["O", 0.419, 0.2433, 0.3952], ["O", 0.0528, 0.1921, 0.7551], ["O", 0.0873, 0.8967, 0.0116], ["O", 0.2426, 0.0341, 0.1241], ["O", 0.6252, 0.3602, 0.7421], ["O", 0.4215, 0.0256, 0.5307], ["O", 0.6823, 0.8102, 0.596], ["Ta", 0.6929, 0.7329, 0.086], ["Nd", 0.98, 0.7511, 0.6249], ["Nd", 0.4255, 0.6708, 0.2566], ["O", 0.6068, 0.3661, 0.155], ["O", 0.0063, 0.545, 0.6639], ["O", 0.5081, 0.4665, 0.3466], ["O", 0.9928, 0.7282, 0.837], ["O", 0.7929, 0.2844, 0.0051], ["O", 0.1878, 0.3883, 0.0719], ["O", 0.596, 0.7013, 0.3917], ["Ta", 0.4009, 0.5953, 0.9281], ["Ta", 0.9516, 0.8724, 0.9268], ["O", 0.7806, 0.1623, 0.7701], ["Ta", 0.7475, 0.2809, 0.6566], ["O", 0.9002, 0.0612, 0.321], ["Ta", 0.1768, 0.5252, 0.7341], ["O", 0.0469, 0.6049, 0.0983], ["O", 0.0637, 0.6836, 0.4226], ["O", 0.0626, 0.4466, 0.8629], ["O", 0.2548, 0.7567, 0.1675], ["O", 0.4297, 0.0287, 0.9365]]}, "run_times": ["r²SCAN and HSE06 on the channel's crystal in our DFT code (8 atoms): 8 s on 16 vCPUs (Intel Xeon).", "melt, quench and vibrations of the glass with PET-MAD, 6 runs (99 atoms): 1,035 to 1,217 s each on 4 vCPUs (Intel Xeon).", "r²SCAN relaxation of the glass in our DFT code, 6 runs (99 atoms): 221 to 870 s each on 16 vCPUs (AMD EPYC, Intel Xeon).", "levels of the glass in our DFT code, once with HSE06 and twice with dielectric-dependent PBE0, 6 runs (99 atoms): 238 to 509 s each on 16 vCPUs (AMD EPYC, Intel Xeon).", "melt and quench of the insulator on the channel with PET-MAD, 10 runs (279 atoms): 1,312 to 2,189 s each on 16 vCPUs (AMD EPYC).", "r²SCAN relaxation of the stack in our DFT code, 10 runs (375 atoms): 216 to 638 s each on 16 vCPUs (AMD EPYC, Intel Xeon)."]}